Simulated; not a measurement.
{"formula": "Zn2TiO4", "space_group": "P4_322", "property": "barrier to an ion's migration", "of": {"ion": "O", "charge": -2, "mechanism": "vacancy", "path": "the easiest"}, "method": {"name": "r²SCAN in a supercell, on paths from nudged elastic bands in the learned potential PET-MAD", "program": "The DFT code, with UPET 0.3.1 and ASE 3.30 for the paths", "known_error": "For doubly charged ions in crystals without moments we have compared only four barriers with measurements, which plain r²SCAN missed by 0.1 to 0.3 eV, three of them too low."}, "notes": ["The barrier is the least energy, above the lowest form of one isolated vacancy, at which the hops that were found join into an endless path. The energy to make the vacancy, its binding to other defects, and zero-point motion are left out.", "The supercell has 56 atoms and repeats every 8.5 Å, with the crystal's lattice held. The vacancy is made by removing O²⁻, against a uniform background charge, so no polaron goes with it.", "The potential's own figures come from structures that the learned potential PET-MAD relaxed and DFT didn't. The potential was trained on r²SCAN, and has no notion of charge.", "Within one search, any second potential only recalculates the energies, with no atom moved, and its figures aren't given here.", "An element's sites are numbered in the order in which the structure lists them.", "The search follows a limited number of forms and hops, and can miss a lower path.", "Fixed settings of the search for hops, unless a run says otherwise: BFGS relaxes the defect's forms to 0.015 eV/Å or for 150 steps, whichever comes first. Each hop is first relaxed halfway along, in up to 5 of the roomiest ways past the atoms in between. Only hops that may bear on a barrier, and a few more, get a band, by one of those ways. Another way gets one only if its middle lies below that band's top, so a lower way can be missed. A band starts with 5 to 9 images between its ends, and has springs of 1 eV/Å² and the improved tangent. FIRE moves it to 0.3 eV/Å or for 25 steps, and then, with its top image climbing and looser limits for the others, to 0.04 eV/Å or for 80 steps. A band that passes a resting place is split there. A top image that hasn't settled is then moved on its own, by BFGS. A hop is given up if its ends relax to other places, if over 0.12 eV/Å is left on its top image, or if an atom jumps over 2.2 Å between images. In a larger cell BFGS relaxes each form and saddle to 0.01 eV/Å or for 110 steps, with a saddle kept from moving along its band. Any band still running 120 minutes into the search is stopped, and so is any relaxation at 180 minutes.", "Fixed settings of DFT's correction of a hop: it takes up to 10 quasi-Newton steps, which start from the potential's force constants and move no atom over 0.2 Å. They end once the next is predicted to change the energy by under 0.02 eV, or 0.06 after the last that is allowed, and that change is added. A saddle whose first forces reach 0.15 eV/Å (rms) is also tested by a step off it, if any step is left.", "The remaining notes are on the crystal's structure and ground state.", "The gap in r²SCAN is typically 20 to 30% too narrow, by our tests."], "caution": "Some of these results are doubtful; see the notes after them.", "values": {"barrier_eV": 0.95, "path_crosses_the_crystal": "along c", "hops_calculated_in_DFT": [{"between": "O1 and O1", "length_Å": 2.82, "direction": "along a", "saddle_above_the_lowest_form_eV": 0.52}, {"between": "O1 and O2", "length_Å": 2.86, "direction": "along ⟨111⟩", "saddle_above_the_lowest_form_eV": 0.82}, {"between": "O2 and O2", "length_Å": 2.6, "direction": "along ⟨111⟩", "saddle_above_the_lowest_form_eV": 0.95}, {"between": "O2 and O2", "length_Å": 2.83, "direction": "in the ac plane", "saddle_above_the_lowest_form_eV": 0.99}, {"between": "O2 and O2", "length_Å": 2.89, "saddle_above_the_lowest_form_eV": 1.12}, {"between": "O1 and O1", "length_Å": 3.08, "saddle_above_the_lowest_form_eV": 1.26}, {"between": "O1 and O1", "length_Å": 3.18, "direction": "along a", "saddle_above_the_lowest_form_eV": 1.28}, {"between": "O1 and O2", "length_Å": 2.76, "direction": "along a", "saddle_above_the_lowest_form_eV": 1.39}], "energy_above_the_lowest_form_eV": {"O1": 0.0, "O2": 0.17}, "neighbours_of_the_moving_ion": {"at_the_limiting_saddle": "2 Ti at 1.80 Å and 4 O at 2.54 to 2.57 Å", "nearest_other_atom_there": "Zn at 2.79 Å", "nearest_Ti_there_had_they_not_moved": "1.54 Å", "nearest_Ti_when_it_is_on_its_lattice_site": "2 at 1.96 to 2.05 Å"}, "by_the_learned_potential_alone": {"barrier_without_size_correction_eV": null, "energies_along_the_limiting_hop_without_size_correction_eV": [0.4, 0.73, 1.19, 1.41, 1.23, 0.77, 0.43], "limiting_hop_bows_by_Å": 0.1}}, "structure": {"cell": {"a": 5.999, "c": 8.38}, "sites": [["Zn", "4a", 0, 0.2432, 0], ["Zn", "4c", 0.2534, 0.2534, 0.625], ["Ti", "4b", 0.5, 0.2376, 0], ["O", "8d", 0.0244, 0.2646, 0.2503], ["O", "8d", 0.265, 0.4844, 0.0168]], "relaxed_in": "r²SCAN", "starting_structure": "a measured one from the Crystallography Open Database"}, "ground_state": {"method": "r²SCAN", "program": "dft", "energy_above_hull_meV_per_atom": 13, "magnetic_order": "none"}, "notes_on_the_results": {"notes": ["As the potential relaxes it in this supercell, without DFT, the vacancy is lowest at O1. It is 0.38 eV higher at O2. As DFT relaxed O1, an atom moved 1.0 Å, so its energy may be another form's.", "The potential, which knows no charge, moves other atoms by over 0.7 Å, so r²SCAN also started the charged vacancy without that move. Those atoms ended in about the same places from both starts, which needn't be where the potential has them.", "The barrier isn't corrected for the strain between the defect and its periodic copies, which is often worth 0.1 eV. The potential's correction, from a cell of 280 atoms (15.8 Å), wasn't applied, since the potential misses r²SCAN's energy for a form or saddle here by over 0.2 eV. By a sum over point charges, the charge's interaction with its copies makes the barrier too high by about 0.6 eV divided by the static permittivity, which wasn't calculated.", "On the potential's vacancy and saddle, r²SCAN found forces of 0.60 eV/Å (rms). Relaxing them in r²SCAN moved atoms by up to 1.02 Å. That took 8 steps for the vacancy and 1 step for the saddle.", "Of 22 candidate hops, the potential has a finished band for 9. Those with no finished band include one from O1 to O2, of 2.77 Å along ⟨111⟩, whose roughly relaxed middle lies at 1.93 eV.", "No barrier is given for all three directions, since one candidate hop's saddle wasn't reached or wasn't sought, and the learned potential's rough energy halfway along it leaves open that this hop gives a lower path.", "The potential's own barrier has no value, since the vacancy's forms shift against each other by 1.67 eV between supercells of 56 and 280 atoms. Taken as they stand, its energies give 1.41 eV in this supercell."]}, "run_times": {"this_property": ["The learned potential PET-MAD, relaxations and nudged elastic bands for a vacancy's hops, then single points of the smaller cell in PET-OMat (55 atoms, at least 9 paths, minima and saddles relaxed again with 279 atoms): 12 min on 16 vCPUs (AMD EPYC).", "The learned potential PET-MAD, finite-difference Hessian to precondition DFT's steps, 11 runs (55 atoms): 31 to 57 s each on 4 vCPUs, summing to 8.2 min.", "r²SCAN single point, 47 runs (55 atoms, 1 k-point, charged cell): 9 to 27 s each on 4 vCPUs, summing to 12 min.", "Together these used 4.6 vCPU-hours."]}}